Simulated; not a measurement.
{"formula": "Mn2Cr(PO4)3", "space_group": "C2/c", "property": "refractive index and optical absorption", "method": {"name": "r²SCAN+U by independent particles, moved to HSE06's gap, without excitons, local fields, phonons or spin–orbit coupling", "program": "dft", "known_error": "We have no test on magnets, and in our tests on 54 other crystals with direct gaps over 1.2 eV, it missed the refractive index measured below the gap by 3% on average."}, "notes": ["The onsets share the error of HSE06's gap. In our tests on 44 magnetic insulators of 3d metals, HSE06 missed the measured gap, mostly an edge of absorption, by 0.7 eV on average, and was usually too wide.", "Coordinates of k are in the reciprocal axes of the conventional cell.", "The remaining notes are on the crystal's structure and ground state.", "In our tests on oxides, the gap in r²SCAN with a U missed measured ones by 0.5 eV on average, and was about as often too wide as too narrow.", "r²SCAN+U can choose the wrong magnetic order, or give one to a crystal that really has none.", "With a U, an order of the d orbitals can distort a crystal far more than it really does."], "caution": "Some of these results are doubtful; see the notes after them.", "values": {"refractive_index_at_long_wavelengths": 1.88, "electronic_permittivity": 3.53, "refractive_index_at_589_nm": 1.97, "refractive_index_at_589_nm_by_polarisation": {"nearly perpendicular to the ab plane": 1.93, "along b": 1.97, "at 3° from a": 2.0}, "birefringence_at_long_wavelengths": 0.073, "birefringence_at_589_nm": 0.077, "abbe_number": null, "onset_of_direct_absorption_at_1_per_μm_eV": 2.75, "onset_above_band_gap_eV": 0.2, "onset_of_direct_absorption_at_10_per_μm_eV": 3.14, "direct_absorption_at_589_nm_per_μm": 0, "efficiency_of_an_ideal_solar_cell_0.5_μm_thick_by_direct_absorption_percent": 7.8}, "structure": {"cell": {"a": 14.068, "b": 8.47, "c": 8.464, "beta": 123.42}, "sites": [["Mn", "8f", 0.1041, 0.2457, 0.1411], ["Cr", "4c", 0.25, 0.25, 0], ["P", "4e", 0, 0.539, 0.25], ["P", "8f", 0.1507, 0.1011, 0.5546], ["O", "8f", 0.0373, 0.144, 0.5229], ["O", "8f", 0.0482, 0.4364, 0.1635], ["O", "8f", 0.0989, 0.3524, 0.8939], ["O", "8f", 0.1658, 0.1522, 0.4012], ["O", "8f", 0.1718, 0.0837, 0.0685], ["O", "8f", 0.2389, 0.1669, 0.7584]], "relaxed_in": "r²SCAN+U (U = 1.7 eV on Mn and 1 eV on Cr)", "starting_structure": "a calculated one from the Alexandria database"}, "ground_state": {"method": "r²SCAN+U", "program": "dft", "energy_above_hull_meV_per_atom": 87, "magnetic_order": "ferrimagnetic", "kind_of_order_is_decided_in_this_method": false}, "notes_on_the_results": {"notes": ["Every transition is moved up by 1.59 eV, which makes the least direct gap 2.55 eV, as in HSE06. That is also its band gap.", "The transition across r²SCAN+U's least direct gap, at the zone-boundary point k = (1, 0, 0), is forbidden or nearly so: its Kane energy 2|p|²/m is under 0.01 eV. No transition at that point up to 3.0 eV higher has a mean Kane energy of 1 eV.", "Some polarisation reaches 1 per μm at 2.71 eV, and at 3.07 eV all of them do, a spread of 0.36 eV. The first polarisation lies along b and the last at 49° from a, 90° apart.", "Up to 10 eV, the mean ε₂, smoothed by 0.1 eV, has peaks of 2.6 at 3.3 eV, 1.4 at 4.4 eV and 2.7 at 6.6 eV.", "The mean index rises by 0.1091 from 656 to 486 nm, for an Abbe number of 8.9, which doesn't count, since the crystal absorbs at or near those wavelengths.", "Sunlight (AM1.5G) offers 5.6 mA/cm² above the band gap of 2.55 eV, of which a film 500 nm thick on a mirror, with no reflection at its front, absorbs 3.8. With only the radiative loss of a perfect absorber with that gap, a film's efficiency would be 7.8%. That is as uncertain as the absorption near the edge.", "The shift exceeds the gap that it corrects, so the strength of the absorption near the edge is uncertain. Where that absorption is strong, the index is uncertain too, even at long wavelengths. In a magnet one shift for all transitions is crude, and those within an ion's own shell, which colour many such crystals, are missing.", "The remaining notes are on the crystal's structure and ground state.", "The crystal's relaxation began in space group R-3c with 36 atoms in the primitive cell, and didn't keep that symmetry.", "The magnetic order is undecided, since the lowest states are too close to rank with confidence.", "The gap depends on the order: in r²SCAN+U and on the same k-points, another state, with opposed spins and no net moment, has a gap that is 0.39 eV wider."]}, "run_times": {"this_property": ["HSE06 single point with band energies (36 atoms, 3×3×3 k-mesh, bands at 7 k-points, spin-polarised): 2.4 min on 16 vCPUs (AMD EPYC).", "r²SCAN+U single point with independent-particle optics (36 atoms, 120 k-points, 60-point k-mesh for the optics, 260 bands, k·p interpolation between the k-points, spin-polarised): 4.5 min on 16 vCPUs (AMD EPYC).", "r²SCAN+U single point with independent-particle optics (36 atoms, 120 k-points, 1 k-point for the optics, 75 empty bands, spin-polarised): 6.2 min on 16 vCPUs (AMD EPYC).", "Together these used 3.5 vCPU-hours."]}}